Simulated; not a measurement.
{"formula": "K3In2As3", "space_group": "Cmce", "property": "effective masses", "method": {"name": "r²SCAN+rVV10 without spin–orbit coupling or phonons, as the bare bands' conductivity masses, averaged over each edge's carriers at 300 K", "program": "The DFT code and BoltzTraP2 26.3.1", "known_error": "We have no test on bands as narrow as its holes', whose masses depend strongly on the functional, and whose real carriers often hop as small polarons, while in our tests the electrons' masses of 12 semiconductors were 8% off HSE06's."}, "notes": ["A carrier's mass is the harmonic mean over directions.", "The distance to the next band is the least at one k-point, among the states within 0.1 eV of the edge.", "Coordinates of k are in the reciprocal axes of the conventional cell.", "The remaining notes are on the crystal's structure and ground state.", "The gap in r²SCAN+rVV10 is typically 20 to 30% too narrow, by our tests."], "caution": "The crystal's structure or ground state is in some doubt; see the notes after the results.", "values": {"electron_mass_mₑ": 0.17, "electron_masses_by_direction_mₑ": {"along a": 0.16, "along b": 0.16, "along c": 0.18}, "electron_density_of_states_mass_mₑ": 0.16, "effective_density_of_conduction_states_at_300_K_per_cm3": 1.6e+18, "conduction_bottom_at": "Γ", "distance_to_the_next_conduction_band_eV": 0.29, "hole_mass_mₑ": 3.3, "hole_masses_by_direction_mₑ": {"along b": 2.6, "along a": 3.2, "along c": 4.9}, "hole_density_of_states_mass_mₑ": 4.0, "effective_density_of_valence_states_at_300_K_per_cm3": 2e+20, "valence_top_at": "zone-boundary point k = (1, 0, 0)", "distance_to_the_next_valence_band_eV": 0.0}, "structure": {"cell": {"a": 19.758, "b": 6.766, "c": 14.759}, "sites": [["K", "8f", 0, 0.1541, 0.1393], ["K", "16g", 0.1573, 0.2278, 0.8246], ["In", "8d", 0.239, 0, 0], ["In", "8d", 0.4166, 0, 0], ["As", "8f", 0, 0.1655, 0.3814], ["As", "16g", 0.1741, 0.2259, 0.5988]], "relaxed_in": "r²SCAN+rVV10", "starting_structure": "a measured one from the Crystallography Open Database"}, "ground_state": {"method": "r²SCAN+rVV10", "program": "dft", "energy_above_hull_meV_per_atom": 0, "magnetic_order": "none"}, "notes_on_the_results": {"notes": ["The remaining notes are on the crystal's structure and ground state.", "Learned potentials relaxed some other structures of this formula and put them higher, and DFT didn't calculate them, so one may still be lower."]}, "run_times": {"this_property": ["r²SCAN+rVV10 single point with band energies, 6 runs (32 atoms, 12 k-points): from 17 s (bands at 18 k-points) to 2.7 min (bands at 320 k-points) on 16 vCPUs, summing to 7.5 min.", "BoltzTraP2, band interpolation and Boltzmann transport (32 atoms, 9 bands, 299 irreducible k-points): 8 s on 4 vCPUs (Intel Xeon).", "Together these used 2.0 vCPU-hours."]}}